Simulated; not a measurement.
{"formula": "VCr2C", "space_group": "Cmcm", "property": "dilute substitutional solute", "of": {"solute": "O", "on_the_site_of": "C"}, "method": {"name": "r²SCAN supercell, relaxed in a fixed cell and corrected for its strain", "program": "dft", "known_error": "In pure non-magnetic metals, plain r²SCAN missed 22 measured heats of solution by 0.13 eV on average and up to 0.5, 32 changes of volume by 0.6 Å³ and up to 3.8, with transition metals' the worst, and 18 bindings with a vacancy by 0.07 eV and up to 0.2, and all three heats at saturation were 0.3 to 0.7 eV too high; no compound was checked."}, "notes": ["One atom of O took the place of one of C in a supercell of 96 atoms that repeats every 10.6 Å, and the atoms were relaxed in the fixed cell.", "The remaining notes are on the crystal's structure and ground state.", "r²SCAN puts the magnetic metals Cr, Fe and Co too low in energy beside many of their compounds, so one that has been made can seem unstable, most of all where that element is among its competing phases."], "structure": {"cell": {"a": 2.883, "b": 8.332, "c": 6.569}, "sites": [["V", "4c", 0, 0.0552, 0.25], ["Cr", "8f", 0, 0.3499, 0.0568], ["C", "4c", 0, 0.7604, 0.25]], "relaxed_in": "r²SCAN", "starting_structure": "a calculated one from the Alexandria database"}, "values": {"replaces": "C", "heat_of_solution_from_its_element_eV": -0.21, "chemical_potential_of_the_replaced_atom_for_that_heat_from_its_element_eV": -0.01, "heat_of_solution_at_saturation_eV": 3.84, "change_of_volume_Å3_per_solute_atom": 0.7}, "ground_state": {"method": "r²SCAN", "program": "dft", "energy_above_hull_meV_per_atom": 199, "magnetic_order": "none"}, "notes_on_the_results": {"notes": ["Its heat of solution on C is −0.21 eV, counted from O₂ molecules, so dissolving it gives off heat. By these energies the host lies above a mixture of other phases, and so can't grow in equilibrium. The conditions that those would set stand in for its growth, with a chemical potential, counted from the element at 0 K, of −0.01 eV for C. At saturation the heat on C is 3.84 eV, with chemical potentials, counted from the elements at 0 K, of −4.06 eV for O and −0.01 eV for C, in equilibrium with elemental Cr, solid Cr₃C₂ from the Materials Project and solid Cr₂O₃ from the Materials Project. The higher the heat at saturation, the less dissolves there. The other elements' sites weren't calculated, and may be cheaper. The host lies 199 meV per atom above its competing phases of other formulas, and is taken as level with them for the chemical potentials, which is a convention: setting them by the host and some of those phases could move a heat by many times that much. Such a host may gain by merely losing an atom of C, so this heat doesn't show that the O is bound in the empty site.", "Relaxing moves the nearest atoms: 6 Cr by between 0.05 Å inwards and 0.06 Å outwards; 3 V by 0.09 Å outwards on average. The O ends 0.23 Å off the site, and as nearest neighbours has 6 Cr at 2.11 to 2.19 Å and 3 V at 2.12 to 2.84 Å. By the cell's stress and the host's bulk modulus, each atom of O would swell the crystal by 0.7 Å³, or 7% of a mean atom's volume. This state has no moments, and no run started with one on the solute.", "No site between the atoms was calculated. The cell was relaxed again after the O had been pushed 0.3 Å off its place, so that no symmetry could hold it. That gained no more than 0.02 eV. A lower form may still have been missed. Zero-point motion and the entropy of vibrations are left out."]}, "run_times": {"this_property": ["Choice of a supercell: 2 s on 16 vCPUs (Intel Xeon).", "r²SCAN single point, 5 runs: from 28 s (8 atoms, 2,304 k-points) to 2.5 min (96 atoms, 16 k-points, spin-polarised) on 16 vCPUs, summing to 7.0 min.", "r²SCAN relaxation in a fixed cell, 3 runs (96 atoms, 16 k-points): from 34 s (4 steps) to 2.1 min (6 steps) on 16 vCPUs (AMD EPYC), summing to 3.3 min.", "Together these used 2.8 vCPU-hours.", "Its runs, timed or not, include those on the perfect crystal, but not any shared ones behind its elements' energies and its competing phases."]}}